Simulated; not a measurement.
{"formula": "ScMn3C", "space_group": "Pm-3m", "property": "relaxed structure and formation energy", "method": {"name": "r²SCAN", "program": "dft", "known_error": "On magnetic metals in our tests, it missed measured formation enthalpies by 0.08 eV per atom and volumes by 2% on average. Its competing phases and elements may have used any of our builds. Put on one zero, their energies agreed within 0.13 meV per atom in nine of ten, but about one magnetic run in fifty ended in another state."}, "notes": ["A learned potential took the relaxation's first steps, and DFT finished it. No distortion of lower symmetry was looked for, except any that an order of spins or orbitals brings, so the crystal may be unstable against one.", "The hull is built from a list of measured and predicted phases of these elements, in the same method. Most of those were relaxed by a learned potential and then loosely by DFT, which in a few left the potential's cell as it was.", "In our tests the cohesive energies of 22 transition metals missed by 0.4 eV per atom on average, and a compound carries its elements' errors in proportion.", "The states at the Fermi level are averaged over about 0.1 eV.", "The formation energy is relative to hcp Sc (ferromagnetic in r²SCAN, unlike the real metal; the moments lower that metal by about 40 meV per Sc atom), antiferromagnetic δ-Mn (lower in r²SCAN than its usual form) and graphite.", "Our list of phases has no other structure of this formula, so none was compared.", "r²SCAN can give a metal moments that are too large, or that the real one lacks, and can choose the wrong order."], "caution": "Some of these results are doubtful; see the notes after them.", "structure": {"cell": {"a": 4.039}, "sites": [["Sc", "1a", 0, 0, 0], ["Mn", "3c", 0, 0.5, 0.5], ["C", "1b", 0.5, 0.5, 0.5]], "relaxed_in": "r²SCAN", "before_relaxation": {"source": "a calculated one from the Alexandria database", "space_group": "Pm-3m", "cell": {"a": 3.902}, "sites": [["Sc", "1a", 0, 0, 0], ["Mn", "3c", 0, 0.5, 0.5], ["C", "1b", 0.5, 0.5, 0.5]]}}, "values": {"formation_energy_eV_per_atom": -0.095, "energy_above_hull_meV_per_atom": 160, "cohesive_energy_eV_per_atom": 4.36, "band_gap_eV": 0.0, "states_at_fermi_level_per_eV_per_atom": 0.48, "unenhanced_sommerfeld_coefficient_mJ_per_K2_per_mol_of_atoms": 1.14, "density_g_per_cm3": 5.59, "volume_Å3_per_atom": 13.18, "magnetic_order": "antiferromagnetic", "kind_of_order_is_decided_in_this_method": true, "net_moment_μB_per_formula_unit": 0.0, "dimensions_of_bonding": 3, "is_polar": false, "nearest_neighbours_Å": {"Mn–C": 2.02, "Sc–Mn": 2.86}, "neighbours": {"Sc": "12 Mn at 2.86 Å [cuboctahedron]", "Mn": "2 C at 2.02 Å (180° apart), 4 Sc at 2.86 Å and 8 Mn at 2.86 Å", "C": "6 Mn at 2.02 Å [CMn₆ octahedron]"}, "lowest_mixture_of_other_formulas": [{"formula": "Mn", "share_of_atoms": 0.571}, {"formula": "Sc3MnC4", "space_group": "Immm", "share_of_atoms": 0.229, "formation_energy_eV_per_atom": -0.554, "structure_is_by_analogy": true}, {"formula": "Sc4C3", "space_group": "I-43d", "share_of_atoms": 0.2, "formation_energy_eV_per_atom": -0.641, "structure_is_from": "the Materials Project"}], "energy_above_that_mixture_meV_per_atom": 160}, "notes_on_the_results": {"notes": ["The relaxed crystal is itself among the listed phases, one built by analogy with a form of ScCo₃C.", "In its magnetic order, a distortion strains the crystal by up to 2.1% and shifts atoms by up to 0.10 Å, which is averaged out in the structure that is given."]}, "run_times": {"relaxation_and_ground_state": ["The learned potential PET-OMat, first guess at the structure, which DFT may not use (5 atoms): 15 s on 4 vCPUs (AMD EPYC).", "r²SCAN single point, 4 runs (5 atoms, spin-polarised): from 11 s (256 k-points) to 21 s (864 k-points, light settings) on 4 vCPUs (Intel Xeon), summing to 68 s.", "r²SCAN relaxation (5 atoms, 686 k-points, spin-polarised, 6 steps): 17 s on 4 vCPUs (Intel Xeon).", "r²SCAN relaxation, 2 runs (spin-polarised, 7 steps): 15 s (10 atoms, 294 k-points) and 36 s (20 atoms, 200 k-points) on 16 vCPUs (Intel Xeon).", "r²SCAN single point, 14 runs: from 8 s (5 atoms, 686 k-points, light settings) to 43 s (10 atoms, 648 k-points, spin-polarised) on 4 vCPUs (Intel Xeon), summing to 4.9 min.", "r²SCAN single point, 3 runs (20 atoms, spin-polarised): from 17 s (256 k-points, light settings) to 38 s (392 k-points) on 16 vCPUs (Intel Xeon), summing to 79 s.", "r²SCAN single point with band energies (20 atoms, 392 k-points, bands at 98 k-points, spin-polarised): 50 s on 16 vCPUs (Intel Xeon).", "Together these used 74 vCPU-minutes."]}}